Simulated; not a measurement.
{"formula": "Na14Mg2O9", "space_group": "P-3", "property": "Bader charges", "method": {"name": "r²SCAN, with Bader's analysis of the density", "program": "our DFT code", "known_error": "In our tests on over 100 crystals, our DFT code's and VASP's mean charges of an element differed by 0.01 e in the median, and by about 0.3 e at most, in perchlorates, where our DFT code's match a calculation with all the electrons."}, "notes": ["A Bader charge is not an oxidation state: in a salt it's usually smaller, and in an alloy it also counts how the atoms share the space.", "Our own script averages the atoms' charges, and gives any maximum of the density on a bond between two like atoms of a non-metal or metalloid to those atoms.", "The remaining notes are on the crystal's structure and ground state.", "The gap in r²SCAN is typically 20 to 30% too narrow, by our tests."], "values": {"mean_charges_e": {"Na": 0.83, "Mg": 1.7, "O": -1.66}, "mean_basin_volumes_Å3": {"Na": 9.2, "Mg": 5.3, "O": 22.9}}, "structure": {"cell": {"a": 6.566, "c": 9.259}, "sites": [["Na", "2c", 0, 0, 0.2517], ["Na", "6g", 0.0412, 0.3614, 0.0908], ["Na", "6g", 0.0696, 0.6927, 0.4088], ["Mg", "2d", "1/3", "2/3", 0.7377], ["O", "1a", 0, 0, 0], ["O", "2d", "1/3", "2/3", 0.9542], ["O", "6g", 0.0607, 0.6954, 0.6642]], "relaxed_in": "r²SCAN", "starting_structure": "a calculated one from the Alexandria database"}, "ground_state": {"method": "r²SCAN", "program": "our DFT code", "energy_above_hull_meV_per_atom": 3, "magnetic_order": "none"}, "run_times": {"this_property": ["Our DFT code, r²SCAN single point with Bader charges (25 atoms, 150 k-points): 5 s on 16 vCPUs (AMD EPYC)."]}}